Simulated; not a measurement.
{"formula": "Eu2Nb2O7", "space_group": "C2/m", "property": "refractive index and optical absorption", "method": {"name": "r²SCAN by independent particles, moved to HSE06's gap, without excitons, local fields, phonons or spin–orbit coupling", "program": "dft", "known_error": "We have no test on magnets, and in our tests on 54 other crystals with direct gaps over 1.2 eV, it missed the refractive index measured below the gap by 3% on average."}, "notes": ["The onsets share the error of HSE06's gap. In our tests on three rock-salt chalcogenides of divalent europium, HSE06's gap was 1 to 1.5 eV narrower than the measured one, and we have no test on its other compounds.", "Coordinates of k are in the reciprocal axes of the conventional cell.", "The remaining notes are on the crystal's structure and ground state.", "r²SCAN can make the volume of a compound of divalent Eu 5% too small.", "r²SCAN puts europium's filled 4f states too high, so the real gap may be much wider than r²SCAN's.", "r²SCAN can choose the wrong magnetic order, or give one to a crystal that really has none."], "caution": "Some of these results are doubtful; see the notes after them.", "values": {"refractive_index_at_long_wavelengths": 2.63, "electronic_permittivity": 6.94, "refractive_index_at_589_nm": 0.8, "refractive_index_at_589_nm_by_polarisation": {"at 20° from c": 0.05, "along b": 0.89, "at 32° from a": 1.45}, "birefringence_at_long_wavelengths": 0.235, "birefringence_at_589_nm": 1.401, "abbe_number": null, "onset_of_direct_absorption_at_1_per_μm_eV": 1.26, "onset_above_band_gap_eV": 0.04, "onset_of_direct_absorption_at_10_per_μm_eV": 1.35, "direct_absorption_at_589_nm_per_μm": 4.7, "efficiency_of_an_ideal_solar_cell_0.5_μm_thick_by_direct_absorption_percent": 30.4}, "structure": {"cell": {"a": 6.89, "b": 10.099, "c": 5.577, "beta": 101.64}, "sites": [["Eu", "4g", 0, 0.313, 0], ["Nb", "4i", 0.2502, 0, 0.3942], ["O", "2c", 0, 0, 0.5], ["O", "4i", 0.4321, 0, 0.7042], ["O", "8j", 0.2261, 0.1542, 0.2112]], "relaxed_in": "r²SCAN", "starting_structure": "a calculated one from the Alexandria database"}, "ground_state": {"method": "r²SCAN", "program": "dft", "energy_above_hull_meV_per_atom": 77, "magnetic_order": "ferromagnetic"}, "notes_on_the_results": {"notes": ["Every transition is moved up by 1.06 eV, which makes the least direct gap 1.26 eV, as in HSE06. The band gap in HSE06 is 1.22 eV, and without phonons nothing is absorbed between the two.", "The transition across r²SCAN's least direct gap, at a point near k = (0.45, 0, 0.4), is weak: its Kane energy 2|p|²/m is 0.03 eV, as a mean over polarisations. No transition at that point up to 3.0 eV higher has a mean Kane energy of 1 eV. But absorption is strong just above that gap, so the transition across the least direct gap doesn't describe the edge.", "The polarisations' onsets lie close together: their spread, from where one reaches 1 per μm to where all do, is 0.04 eV.", "Up to 8 eV, the mean ε₂, smoothed by 0.1 eV, has 5 peaks, of which the lowest in energy and the most prominent are 16 at 1.6 eV, 2.6 at 2.5 eV, 1.3 at 3.4 eV and 3.9 at 6.2 eV.", "Light of 589 nm lies above the direct gap, so the index there is the real part of a complex one, which we haven't tested and which can change fast with the wavelength. The mean index rises by 1.1123 from 656 to 486 nm, for an Abbe number of -0.2, which doesn't count, since the crystal absorbs at or near those wavelengths.", "The mean indices, the absorption, its onsets and the efficiency are from n and k averaged over the three principal polarisations, whose permittivities are the eigenvalues of the complex tensor. The electronic permittivity is the mean of those eigenvalues in the static limit, and so needn't be the mean index squared. At 589 nm the three polarisations have indices of 0.05, 0.89 and 1.45, and coefficients 4πk/λ of 13, 0.67 and 0.43 per μm. Where the polarisations differ much, a real film or powder can be far from their mean, depending on its grains' size and orientation. For the first polarisation, ε₁ is negative, and a flat face would reflect 87% of the light, so the coefficient says how fast light dies away inside the crystal, and not how much of a beam is absorbed. Strong transitions at lower photon energies push at least one polarisation's ε₁ near or below zero there. Local fields and those transitions' lifetimes would move and weaken that resonance, so the values at this wavelength are only rough.", "Sunlight (AM1.5G) offers 38.9 mA/cm² above the band gap of 1.22 eV, of which a film 500 nm thick on a mirror, with no reflection at its front, absorbs 35.7. With only the radiative loss of a perfect absorber with that gap, a film's efficiency would be 30.4%. That is as uncertain as the absorption near the edge.", "At photon energies where a polarisation has a negative ε₁ and an ε₂ under 0.05, it reflects light and hardly absorbs it, so its k counts as zero in the absorption, the onsets and the efficiency.", "The shift exceeds the gap that it corrects, so the strength of the absorption near the edge is uncertain. Where that absorption is strong, the index is uncertain too, even at long wavelengths. In a magnet one shift for all transitions is crude, and those within an ion's own shell, which colour many such crystals, are missing. r²SCAN misplaces the f levels of Eu, so the transitions from or to them are unreliable.", "The remaining notes are on the crystal's structure and ground state.", "The crystal lies 77 meV per atom above another structure of this formula, one built by analogy with a form of Sr₂Nb₂O₇, in space group Cmc2_1."]}, "run_times": {"this_property": ["HSE06 single point with band energies (11 atoms, 36 k-points, bands at 7 k-points, spin-polarised): 33 s on 16 vCPUs (Intel Xeon).", "r²SCAN single point with independent-particle optics (11 atoms, 240 k-points, 120-point k-mesh for the optics, 131 bands, k·p interpolation between the k-points, spin-polarised): 47 s on 16 vCPUs (Intel Xeon).", "r²SCAN single point with independent-particle optics (11 atoms, 240 k-points, 1 k-point for the optics, 48 empty bands, spin-polarised): 55 s on 16 vCPUs (Intel Xeon).", "Together these used 36 vCPU-minutes."]}}